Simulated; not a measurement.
{"formula": "ZrTaRu2", "space_group": "P4/mmm", "property": "Bader charges", "method": {"name": "r²SCAN, with Bader's analysis of the density", "program": "our DFT code", "known_error": "In our tests on over 100 crystals, our DFT code's and VASP's mean charges of an element differed by 0.01 e in the median, and by about 0.3 e at most, in perchlorates, where our DFT code's match a calculation with all the electrons."}, "notes": ["A Bader charge is not an oxidation state: in a salt it's usually smaller, and in an alloy it also counts how the atoms share the space.", "Our own script averages the atoms' charges, and gives any maximum of the density on a bond between two like atoms of a non-metal or metalloid to those atoms.", "Electrons between the atoms, as in an electride, count as an atom's unless the density has a maximum there.", "The values leave out spin–orbit coupling."], "caution": "The crystal's structure or ground state is in some doubt; see the notes after the results.", "structure": {"cell": {"a": 4.554, "c": 3.171}, "sites": [["Zr", "1a", 0, 0, 0], ["Ta", "1c", 0.5, 0.5, 0], ["Ru", "2e", 0, 0.5, 0.5]], "relaxed_in": "r²SCAN", "starting_structure": "a calculated one from the Alexandria database"}, "values": {"mean_charges_e": {"Zr": 1.57, "Ta": 1.09, "Ru": -1.33}, "mean_basin_volumes_Å3": {"Zr": 12.3, "Ta": 14.5, "Ru": 19.5}}, "ground_state": {"method": "r²SCAN", "program": "our DFT code", "energy_above_hull_meV_per_atom": 59, "magnetic_order": "ferromagnetic", "kind_of_order_is_decided_in_this_method": false}, "notes_on_the_results": {"notes": ["The remaining notes are on the crystal's structure and ground state.", "The magnetic order is undecided, since the lowest states are too close to rank with confidence. DFT often gives a metal weak moments that the real one lacks, so this one's may not be real."]}, "run_times": {"this_property": ["Our DFT code, r²SCAN single point with Bader charges (4 atoms, 3,146 k-points, spin-polarised): 60 s on 4 vCPUs (AMD EPYC)."]}}